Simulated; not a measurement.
{"formula": "CuNi2IrO6", "space_group": "P1", "property": "orbital make-up of the electronic states", "method": {"name": "r²SCAN+U (U = 3 eV on Cu and 2.4 eV on Ni), with Löwdin's projections of the states", "program": "our DFT code", "known_error": "In our tests on eleven compounds of Cr to Ni, VASP's U, which acts on other orbitals than our DFT code's, gave the d states 1 to 9 points more of the valence edge, in one made the lowest empty state another band's, and moved the d states' centre up by up to 0.4 eV and the anion's p down by up to 0.6 in the five where those were compared, while another choice of orbitals often changes a share by 10 to 60% of itself."}, "notes": ["Our DFT code projects the states on free atoms' orbitals, made orthogonal by Löwdin's method, and our own script averages over energy, so counts and shares are approximate.", "A shell's centre is the mean energy of the middle 80% of its filled states, over all its element's atoms, and its marks are the means around their 10% and 90% points. Its count includes its share of the bonds, so a formally empty shell has one too.", "What a shell has below the lowest energy that is counted, as in the 2s bands of N, O and F, is left out, so its count can be short.", "Energies are from the valence-band top, and states are counted down to −12 eV. A shell may have gaps between its marks, so its centre is a mean and needn't be a level. Weight in a distant band can pull a mark far out, and the centre too.", "The U lowers the filled states of the shell that it acts on and raises the empty ones, so these figures depend on its size.", "The shares of the highest filled and the lowest empty state are means over any states that are degenerate with them. Those within 0.3 eV can differ, since a flatter band nearby can outweigh that state.", "The rest of the states lies in shells that aren't named, such as most elements' outer s, or in no orbital, as between the atoms. Most metals' empty p shells aren't projected on, so their neighbours' counts and shares take in part of that weight.", "These states are calculated without spin–orbit coupling, which would split Ir 5d.", "The remaining notes are on the crystal's structure and ground state.", "The magnetic orders were compared without spin–orbit coupling, which is strong on Ir, and can change which is lowest.", "r²SCAN+U can choose the wrong magnetic order, or give one to a crystal that really has none.", "Where Cu is beyond divalent, the gap and the moments can be false: r²SCAN with a U gave both to LaCuO₃, whose films are paramagnetic metals (Wang et al., arXiv:2504.07369, 2025).", "With a U, an order of the d orbitals can distort a crystal far more than it really does."], "caution": "The crystal's structure or ground state is in some doubt; see the notes after the results.", "values": {"filled_shells": {"Cu 3d": {"electrons_per_atom": 9.2, "centre_eV": -3.71, "lower_mark_eV": -6.0, "upper_mark_eV": -1.7}, "Ni 3d": {"electrons_per_atom": 8.2, "centre_eV": -3.13, "lower_mark_eV": -5.9, "upper_mark_eV": -1.3}, "Ir 5d": {"electrons_per_atom": 6.2, "centre_eV": -4.77, "lower_mark_eV": -7.4, "upper_mark_eV": -0.7}, "O 2p": {"electrons_per_atom": 5.0, "centre_eV": -3.84, "lower_mark_eV": -7.0, "upper_mark_eV": -0.9}}, "shares_within_0.3_eV_of_the_valence_band_top_percent": {"O 2p": 59, "Ir 5d": 16, "Ni 3d": 13, "Cu 3d": 9, "the rest": 3}, "shares_within_0.3_eV_of_the_conduction_band_bottom_percent": {"Ir 5d": 47, "O 2p": 41, "Ni 3d": 5, "Cu 3d": 2, "the rest": 5}, "shares_of_the_highest_filled_state_percent": {"O 2p": 64, "Ni 3d": 21, "Ir 5d": 11, "Cu 3d": 2, "the rest": 2}, "shares_of_the_lowest_empty_state_percent": {"Ir 5d": 47, "O 2p": 39, "Ni 3d": 8, "Cu 3d": 1, "the rest": 6}, "other_spins_edge_below_the_valence_band_top_eV": 0.06, "other_spins_edge_above_the_conduction_band_bottom_eV": 1.0, "top_and_bottom_have_opposite_spins": false}, "structure": {"cell": {"a": 4.964, "b": 5.099, "c": 5.31, "alpha": 63, "beta": 89.52, "gamma": 61.62}, "sites": [["Cu", "1a", 0, 0, 0], ["Ni", "1a", 0.2064, 0.5817, 0.6106], ["Ni", "1a", 0.7201, 0.5671, 0.1282], ["Ir", "1a", 0.5143, 0.9731, 0.5291], ["O", "1a", 0.1284, 0.0863, 0.3137], ["O", "1a", 0.307, 0.0863, 0.8129], ["O", "1a", 0.4443, 0.4242, 0.3409], ["O", "1a", 0.5915, 0.512, 0.7993], ["O", "1a", 0.7977, 0.7946, 0.3153], ["O", "1a", 0.9076, 0.7863, 0.8135]], "relaxed_in": "r²SCAN+U (U = 3 eV on Cu and 2.4 eV on Ni)", "starting_structure": "a calculated one from the Alexandria database"}, "ground_state": {"method": "r²SCAN+U", "program": "our DFT code", "energy_above_hull_meV_per_atom": 67, "magnetic_order": "ferrimagnetic"}, "notes_on_the_results": {"notes": ["The remaining notes are on the crystal's structure and ground state.", "The crystal's relaxation began in space group R3 with 10 atoms in the primitive cell, and didn't keep that symmetry.", "The electrons with a U may settle in several states, and this is the lowest that a search found in this cell.", "The crystal has moments on Ir, which has no U, and in our tests on such compounds so narrow a gap in r²SCAN+U was typically a seventh of HSE06's."]}, "run_times": {"this_property": ["Our DFT code, r²SCAN+U single point with density of states (10 atoms, 392 k-points, 2,340-point k-mesh for the density of states, spin-polarised): 3.0 min on 16 vCPUs (AMD EPYC)."]}}